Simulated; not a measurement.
{"series": "Responses to fields and strains: Wurtzites with 8 La on cation sites, in a cell of 48 formula units, stress-free", "what_changes": "the host", "about": "These values are gathered from the members' own records, and the series may have further members that aren't given here. A pair of members is compared in the methods that have both. The methods disagree on it if two put it in opposite orders, each by more than any stated margin, and it's otherwise too close to tell if one is within that margin. Signs are counted likewise. A percentage is null where the mean size is within the margin. Agreement between methods doesn't show that they're right.", "quantities": [{"quantity": "the wurtzite phase's static permittivity along c", "methods_and_checks": [{"for": ["AlN", "Al0.75Sc0.25N", "Al0.67Sc0.33N", "Al0.83Sc0.17N"], "about": "DFT, for one domain at 0 K, from structures that the learned potential PET-MAD proposed. Each functional has its own relaxations. Against measurements, the static permittivity of stress-free cells in r²SCAN+rVV10 had errors of −35 to +15% (9 values) in AlN and its alloys."}, {"for": ["GaN", "Ga0.75Sc0.25N"], "about": "DFT, for one domain at 0 K, from structures that the learned potential PET-MAD proposed. Each functional has its own relaxations. Against measurements, the static permittivity of stress-free cells in r²SCAN+rVV10 had errors of +0 to +1% (2 values) in GaN."}], "members": [{"member": "AlN", "r²SCAN+rVV10": 13.11, "r²SCAN": 13.2, "PBEsol": 14.01, "LDA": 13.69, "HSE06": 12.9}, {"member": "GaN", "r²SCAN+rVV10": 14.41, "r²SCAN": 14.58, "PBEsol": 15.4, "LDA": 14.87, "HSE06": 13.94}, {"member": "Al0.75Sc0.25N", "r²SCAN+rVV10": 16.04, "r²SCAN": 16.21, "PBEsol": 17.01, "LDA": 16.69, "HSE06": 15.68}, {"member": "Al0.67Sc0.33N", "r²SCAN+rVV10": 16.73, "r²SCAN": 16.84, "PBEsol": 17.82, "LDA": 17.49, "HSE06": 16.27}, {"member": "Al0.83Sc0.17N", "r²SCAN+rVV10": 14.96, "r²SCAN": 14.98, "PBEsol": 16.34, "LDA": 16.37, "HSE06": 14.5}, {"member": "Ga0.75Sc0.25N", "r²SCAN+rVV10": 16.99, "r²SCAN": 17.13, "PBEsol": 18.08, "LDA": 17.61, "HSE06": 16.33}], "agreement": {"margin": 0.05, "all methods": {"on_each_member's_sign": {"agree": 6, "disagree": 0}, "on_each_pair's_order": {"agree": 15, "disagree": 0}}, "r²SCAN against r²SCAN+rVV10": {"on_each_member's_sign": {"agree": 6, "disagree": 0}, "on_each_pair's_order": {"agree": 15, "disagree": 0}, "mean_difference": 0.117, "mean_absolute_difference_as_percent_of_the_mean_size": 0.8, "mean_absolute_difference_in_changes_between_members_as_percent_of_their_mean_size": 3.7}, "PBEsol against r²SCAN+rVV10": {"on_each_member's_sign": {"agree": 6, "disagree": 0}, "on_each_pair's_order": {"agree": 15, "disagree": 0}, "mean_difference": 1.07, "mean_absolute_difference_as_percent_of_the_mean_size": 7.0, "mean_absolute_difference_in_changes_between_members_as_percent_of_their_mean_size": 10.4}, "LDA against r²SCAN+rVV10": {"on_each_member's_sign": {"agree": 6, "disagree": 0}, "on_each_pair's_order": {"agree": 15, "disagree": 0}, "mean_difference": 0.747, "mean_absolute_difference_as_percent_of_the_mean_size": 4.9, "mean_absolute_difference_in_changes_between_members_as_percent_of_their_mean_size": 19.4}, "HSE06 against r²SCAN+rVV10": {"on_each_member's_sign": {"agree": 6, "disagree": 0}, "on_each_pair's_order": {"agree": 15, "disagree": 0}, "mean_difference": -0.437, "mean_absolute_difference_as_percent_of_the_mean_size": 2.8, "mean_absolute_difference_in_changes_between_members_as_percent_of_their_mean_size": 9.4}}}, {"quantity": "the wurtzite phase's e33, in C/m²", "methods_and_checks": [{"for": ["AlN", "Al0.75Sc0.25N", "Al0.67Sc0.33N", "Al0.83Sc0.17N"], "about": "DFT, for one domain at 0 K, from structures that the learned potential PET-MAD proposed. Each functional has its own relaxations. Against measurements, the constants e of stress-free cells in r²SCAN+rVV10 had errors of −13 to +24% (14 values) in AlN and its alloys."}, {"for": ["GaN", "Ga0.75Sc0.25N"], "about": "DFT, for one domain at 0 K, from structures that the learned potential PET-MAD proposed. Each functional has its own relaxations. This quantity wasn't checked against measurements in GaN."}], "members": [{"member": "AlN", "r²SCAN+rVV10": 1.17, "r²SCAN": 1.11, "PBEsol": 1.32, "LDA": 1.38, "HSE06": 1.19}, {"member": "GaN", "r²SCAN+rVV10": 0.91, "r²SCAN": 0.85, "PBEsol": 0.97, "LDA": 1.03, "HSE06": 0.9}, {"member": "Al0.75Sc0.25N", "r²SCAN+rVV10": 1.99, "r²SCAN": 1.93, "PBEsol": 2.16, "LDA": 2.26, "HSE06": 2.0}, {"member": "Al0.67Sc0.33N", "r²SCAN+rVV10": 2.1, "r²SCAN": 2.02, "PBEsol": 2.26, "LDA": 2.35, "HSE06": 2.1}, {"member": "Al0.83Sc0.17N", "r²SCAN+rVV10": 1.91, "r²SCAN": 1.82, "PBEsol": 2.16, "LDA": 2.35, "HSE06": 1.88}, {"member": "Ga0.75Sc0.25N", "r²SCAN+rVV10": 1.69, "r²SCAN": 1.6, "PBEsol": 1.74, "LDA": 1.83, "HSE06": 1.63}], "agreement": {"margin": 0.015, "all methods": {"on_each_member's_sign": {"agree": 6, "disagree": 0}, "on_each_pair's_order": {"agree": 13, "disagree": 1, "too_close_to_tell": 1}}, "r²SCAN against r²SCAN+rVV10": {"on_each_member's_sign": {"agree": 6, "disagree": 0}, "on_each_pair's_order": {"agree": 15, "disagree": 0}, "mean_difference": -0.0733, "mean_absolute_difference_as_percent_of_the_mean_size": 4.5, "mean_absolute_difference_in_changes_between_members_as_percent_of_their_mean_size": 3.0}, "PBEsol against r²SCAN+rVV10": {"on_each_member's_sign": {"agree": 6, "disagree": 0}, "on_each_pair's_order": {"agree": 14, "disagree": 0, "too_close_to_tell": 1}, "mean_difference": 0.14, "mean_absolute_difference_as_percent_of_the_mean_size": 8.6, "mean_absolute_difference_in_changes_between_members_as_percent_of_their_mean_size": 15.5}, "LDA against r²SCAN+rVV10": {"on_each_member's_sign": {"agree": 6, "disagree": 0}, "on_each_pair's_order": {"agree": 13, "disagree": 1, "too_close_to_tell": 1}, "mean_difference": 0.238, "mean_absolute_difference_as_percent_of_the_mean_size": 14.6, "mean_absolute_difference_in_changes_between_members_as_percent_of_their_mean_size": 23.5}, "HSE06 against r²SCAN+rVV10": {"on_each_member's_sign": {"agree": 6, "disagree": 0}, "on_each_pair's_order": {"agree": 15, "disagree": 0}, "mean_difference": -0.0117, "mean_absolute_difference_as_percent_of_the_mean_size": 1.3, "mean_absolute_difference_in_changes_between_members_as_percent_of_their_mean_size": 6.1}}}, {"quantity": "the wurtzite phase's d33 with its plane clamped, in pm/V", "methods_and_checks": [{"for": ["AlN", "Al0.75Sc0.25N", "Al0.67Sc0.33N", "Al0.83Sc0.17N"], "about": "DFT, for one domain at 0 K, from structures that the learned potential PET-MAD proposed. Each functional has its own relaxations. Against measurements, the constants d of stress-free cells in r²SCAN+rVV10 had errors of −22 to +28% (9 values) in AlN and its alloys."}, {"for": ["GaN", "Ga0.75Sc0.25N"], "about": "DFT, for one domain at 0 K, from structures that the learned potential PET-MAD proposed. Each functional has its own relaxations. This quantity wasn't checked against measurements in GaN."}], "members": [{"member": "AlN", "r²SCAN+rVV10": 3.78, "r²SCAN": 3.62, "PBEsol": 4.65, "LDA": 4.6, "HSE06": 3.88}, {"member": "GaN", "r²SCAN+rVV10": 3.17, "r²SCAN": 2.98, "PBEsol": 3.6, "LDA": 3.6, "HSE06": 3.11}, {"member": "Al0.75Sc0.25N", "r²SCAN+rVV10": 9.25, "r²SCAN": 9.01, "PBEsol": 11.07, "LDA": 11.2, "HSE06": 9.36}, {"member": "Al0.67Sc0.33N", "r²SCAN+rVV10": 10.58, "r²SCAN": 10.11, "PBEsol": 12.61, "LDA": 12.63, "HSE06": 10.58}, {"member": "Al0.83Sc0.17N", "r²SCAN+rVV10": 8.2, "r²SCAN": 7.76, "PBEsol": 10.37, "LDA": 11.13, "HSE06": 8.03}, {"member": "Ga0.75Sc0.25N", "r²SCAN+rVV10": 8.1, "r²SCAN": 7.69, "PBEsol": 8.93, "LDA": 8.93, "HSE06": 7.76}], "agreement": {"margin": 0.05, "all methods": {"on_each_member's_sign": {"agree": 6, "disagree": 0}, "on_each_pair's_order": {"agree": 15, "disagree": 0}}, "r²SCAN against r²SCAN+rVV10": {"on_each_member's_sign": {"agree": 6, "disagree": 0}, "on_each_pair's_order": {"agree": 15, "disagree": 0}, "mean_difference": -0.318, "mean_absolute_difference_as_percent_of_the_mean_size": 4.4, "mean_absolute_difference_in_changes_between_members_as_percent_of_their_mean_size": 4.6}, "PBEsol against r²SCAN+rVV10": {"on_each_member's_sign": {"agree": 6, "disagree": 0}, "on_each_pair's_order": {"agree": 15, "disagree": 0}, "mean_difference": 1.36, "mean_absolute_difference_as_percent_of_the_mean_size": 18.9, "mean_absolute_difference_in_changes_between_members_as_percent_of_their_mean_size": 24.7}, "LDA against r²SCAN+rVV10": {"on_each_member's_sign": {"agree": 6, "disagree": 0}, "on_each_pair's_order": {"agree": 15, "disagree": 0}, "mean_difference": 1.5, "mean_absolute_difference_as_percent_of_the_mean_size": 20.9, "mean_absolute_difference_in_changes_between_members_as_percent_of_their_mean_size": 32.3}, "HSE06 against r²SCAN+rVV10": {"on_each_member's_sign": {"agree": 6, "disagree": 0}, "on_each_pair's_order": {"agree": 15, "disagree": 0}, "mean_difference": -0.06, "mean_absolute_difference_as_percent_of_the_mean_size": 1.8, "mean_absolute_difference_in_changes_between_members_as_percent_of_their_mean_size": 5.8}}}, {"quantity": "the wurtzite phase's thickness coupling kt², in %", "methods_and_checks": [{"for": ["AlN", "Al0.75Sc0.25N", "Al0.67Sc0.33N", "Al0.83Sc0.17N"], "about": "DFT, for one domain at 0 K, from structures that the learned potential PET-MAD proposed. Each functional has its own relaxations. Against measurements, the coupling of stress-free cells in r²SCAN+rVV10 had errors of −4 to +94% (7 values) in AlN and its alloys."}, {"for": ["GaN", "Ga0.75Sc0.25N"], "about": "DFT, for one domain at 0 K, from structures that the learned potential PET-MAD proposed. Each functional has its own relaxations. This quantity wasn't checked against measurements in GaN."}], "members": [{"member": "AlN", "r²SCAN+rVV10": 3.7, "r²SCAN": 3.3, "PBEsol": 4.7, "LDA": 5.0, "HSE06": 3.9}, {"member": "GaN", "r²SCAN+rVV10": 2.2, "r²SCAN": 1.9, "PBEsol": 2.5, "LDA": 2.8, "HSE06": 2.2}, {"member": "Al0.75Sc0.25N", "r²SCAN+rVV10": 11.5, "r²SCAN": 10.8, "PBEsol": 13.7, "LDA": 14.6, "HSE06": 11.9}, {"member": "Al0.67Sc0.33N", "r²SCAN+rVV10": 13.0, "r²SCAN": 12.0, "PBEsol": 15.3, "LDA": 16.1, "HSE06": 13.4}, {"member": "Al0.83Sc0.17N", "r²SCAN+rVV10": 10.6, "r²SCAN": 9.6, "PBEsol": 13.4, "LDA": 15.3, "HSE06": 10.5}, {"member": "Ga0.75Sc0.25N", "r²SCAN+rVV10": 8.3, "r²SCAN": 7.5, "PBEsol": 8.8, "LDA": 9.5, "HSE06": 8.0}], "agreement": {"margin": 0.15, "all methods": {"on_each_member's_sign": {"agree": 6, "disagree": 0}, "on_each_pair's_order": {"agree": 14, "disagree": 1}}, "r²SCAN against r²SCAN+rVV10": {"on_each_member's_sign": {"agree": 6, "disagree": 0}, "on_each_pair's_order": {"agree": 15, "disagree": 0}, "mean_difference": -0.7, "mean_absolute_difference_as_percent_of_the_mean_size": 8.5, "mean_absolute_difference_in_changes_between_members_as_percent_of_their_mean_size": 6.8}, "PBEsol against r²SCAN+rVV10": {"on_each_member's_sign": {"agree": 6, "disagree": 0}, "on_each_pair's_order": {"agree": 15, "disagree": 0}, "mean_difference": 1.52, "mean_absolute_difference_as_percent_of_the_mean_size": 18.5, "mean_absolute_difference_in_changes_between_members_as_percent_of_their_mean_size": 24.0}, "LDA against r²SCAN+rVV10": {"on_each_member's_sign": {"agree": 6, "disagree": 0}, "on_each_pair's_order": {"agree": 14, "disagree": 1}, "mean_difference": 2.33, "mean_absolute_difference_as_percent_of_the_mean_size": 28.4, "mean_absolute_difference_in_changes_between_members_as_percent_of_their_mean_size": 35.1}, "HSE06 against r²SCAN+rVV10": {"on_each_member's_sign": {"agree": 6, "disagree": 0}, "on_each_pair's_order": {"agree": 15, "disagree": 0}, "mean_difference": 0.1, "mean_absolute_difference_as_percent_of_the_mean_size": 2.8, "mean_absolute_difference_in_changes_between_members_as_percent_of_their_mean_size": 6.5}}}, {"quantity": "the wurtzite phase's C33, in GPa", "methods_and_checks": [{"for": ["AlN", "Al0.75Sc0.25N", "Al0.67Sc0.33N", "Al0.83Sc0.17N"], "about": "DFT, for one domain at 0 K, from structures that the learned potential PET-MAD proposed. Each functional has its own relaxations. Against measurements, the stiffness of stress-free cells in r²SCAN+rVV10 had errors of −16 to +14% (19 values) in AlN and its alloys."}, {"for": ["GaN", "Ga0.75Sc0.25N"], "about": "DFT, for one domain at 0 K, from structures that the learned potential PET-MAD proposed. Each functional has its own relaxations. Against measurements, the stiffness of stress-free cells in r²SCAN+rVV10 had errors of −2 to +5% (5 values) in GaN."}], "members": [{"member": "AlN", "r²SCAN+rVV10": 310.0, "r²SCAN": 307.0, "PBEsol": 284.0, "LDA": 299.0, "HSE06": 306.0}, {"member": "GaN", "r²SCAN+rVV10": 288.0, "r²SCAN": 285.0, "PBEsol": 269.0, "LDA": 287.0, "HSE06": 288.0}, {"member": "Al0.75Sc0.25N", "r²SCAN+rVV10": 215.0, "r²SCAN": 215.0, "PBEsol": 195.0, "LDA": 202.0, "HSE06": 213.0}, {"member": "Al0.67Sc0.33N", "r²SCAN+rVV10": 198.0, "r²SCAN": 200.0, "PBEsol": 179.0, "LDA": 186.0, "HSE06": 198.0}, {"member": "Al0.83Sc0.17N", "r²SCAN+rVV10": 233.0, "r²SCAN": 235.0, "PBEsol": 208.0, "LDA": 212.0, "HSE06": 234.0}, {"member": "Ga0.75Sc0.25N", "r²SCAN+rVV10": 208.0, "r²SCAN": 208.0, "PBEsol": 195.0, "LDA": 205.0, "HSE06": 210.0}], "agreement": {"margin": 1.5, "all methods": {"on_each_member's_sign": {"agree": 6, "disagree": 0}, "on_each_pair's_order": {"agree": 14, "disagree": 1}}, "r²SCAN against r²SCAN+rVV10": {"on_each_member's_sign": {"agree": 6, "disagree": 0}, "on_each_pair's_order": {"agree": 15, "disagree": 0}, "mean_difference": -0.333, "mean_absolute_difference_as_percent_of_the_mean_size": 0.7, "mean_absolute_difference_in_changes_between_members_as_percent_of_their_mean_size": 4.9}, "PBEsol against r²SCAN+rVV10": {"on_each_member's_sign": {"agree": 6, "disagree": 0}, "on_each_pair's_order": {"agree": 14, "disagree": 0, "too_close_to_tell": 1}, "mean_difference": -20.3, "mean_absolute_difference_as_percent_of_the_mean_size": 8.4, "mean_absolute_difference_in_changes_between_members_as_percent_of_their_mean_size": 10.3}, "LDA against r²SCAN+rVV10": {"on_each_member's_sign": {"agree": 6, "disagree": 0}, "on_each_pair's_order": {"agree": 14, "disagree": 1}, "mean_difference": -10.2, "mean_absolute_difference_as_percent_of_the_mean_size": 4.2, "mean_absolute_difference_in_changes_between_members_as_percent_of_their_mean_size": 16.0}, "HSE06 against r²SCAN+rVV10": {"on_each_member's_sign": {"agree": 6, "disagree": 0}, "on_each_pair's_order": {"agree": 15, "disagree": 0}, "mean_difference": -0.5, "mean_absolute_difference_as_percent_of_the_mean_size": 0.6, "mean_absolute_difference_in_changes_between_members_as_percent_of_their_mean_size": 4.8}}}]}